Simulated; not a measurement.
{"subject": "Diffusion of one Mo adatom on monolayer h-BN under 1.5% of biaxial tension", "series": ["Adatoms on monolayer h-BN under 1.5% of biaxial tension, in which the adatom changes", "Mo adatoms on monolayer h-BN, under strain, in which the biaxial strain changes"], "substrate": "The cell has B₂₅N₂₅ and one adatom, in 12.68 × 12.68 Å at 60°, and is 15.5 Å high. The sheet is free-standing, with no atom held, and its unstrained r²SCAN+rVV10 lattice constant is 2.499 Å. The clean slab was relaxed in each semilocal method, also from one random shake, which found nothing lower by over 0.02 eV.", "method": {"r²SCAN+rVV10": "Plane-wave PAW in the DFT code, with a cutoff of 510 eV (the middle of a smooth one), 2 × 2 k-points centred on Γ, Gaussian smearing of 0.01 eV extrapolated to zero, and a dipole correction. Spin is collinear, with a free moment. Each site and saddle is converged to 0.03 eV/Å on DFT's own forces, and each saddle's DFT curvature along its path is negative or nearly zero, unless a doubt says otherwise. Forces had an SCF tolerance of 1e-6 eV an atom, which is looser than the default. Each energy had the default, and the program's search for lower electronic states.", "rev-vdW-DF2": "Converged in the same way at its own lattice constant (+0.4%), with a cutoff of 510 eV. r²SCAN+rVV10's points didn't give its barriers, so it had a search of its own, from those paths.", "PBEsol": "Converged in the same way at its own lattice constant (+0.2%), with a cutoff of 510 eV. r²SCAN+rVV10's points didn't give its barriers, so it had a search of its own, from those paths.", "HSE06+D3(BJ)": "Single points on r²SCAN+rVV10's structures, at 510 eV, with the search for lower electronic states. D3 has its published weights, under which its coefficients can jump along a path, so the barriers are HSE06's without it. Only each route's highest saddle was repeated.", "search": "The learned potential PET-MAD-S v1.6.0 and then PET-OMat-S v1.0.0, corrected to this case's 29 r²SCAN+rVV10 points, proposed the structures. From 6 unlike places it found 3 sites and traced 4 paths between sites. Exchange with the surface's atoms isn't covered. Every energy here is DFT's, but which sites a saddle joins, and the stability of each point in other directions, rest on that corrected potential.", "left_out": "The energies have no zero-point or thermal part, and no spin–orbit coupling. The cell is neutral, and the surface has no defects but those named."}, "known_errors": ["Against 87 measured barriers on flat faces, mostly of metals, r²SCAN+rVV10's median error is 26% (0.08 eV), more often too high than too low, which misses our mark of 20%. Between cases that share an adatom or a substrate and differ by over 0.1 eV, it has the right order in 169 of 186 pairs, with a mean error of 47% of the mean difference. The measurements have errors too, and those of different laboratories sometimes differ severalfold. Only 9 of them aren't on metals (Ge(001), Si(001), TiO2(110), graphene), and there the median error is 31% (0.09 eV), or 26% in PBEsol.", "Against 26 measured adsorption energies of metal atoms, nearly all on metals, r²SCAN+rVV10's median error is 26% (0.53 eV; always guessing the measured median gives 15%), and it binds too strongly in 21. That misses our mark of 10%.", "A harder search from other starts, begun on another potential, was made for 10 random cases of this sort. It changed 1 of 8 barriers by over 0.03 eV (+0.03 eV), and 1 more had a value in only one of the searches. Rearranged structures are only met by chance, and it met one over 0.1 eV below the usual search's lowest in none of those cases. In one its lowest site was 0.4 eV (15%) higher.", "In 5 random cases on sheets, a wider cell changed barriers by a mean of 0.01 eV (2% of their mean size) and at most 0.02 eV, and adsorption energies by a mean of 0.03 eV (1% of their mean size) and at most 0.08 eV. In 1 case the larger cell gave no barrier."], "meanings": "An adsorption energy is from the clean slab and the free atom, and is negative where the atom binds. A barrier for hopping is the highest saddle on the lowest route that was found from the adatom's lowest site to a copy of it, less that site's energy. A structure counts as rearranged, and not as a site, if an atom of the slab has left its place, or if the adatom lies over 2 Å below where it would touch the slab from above (by covalent radii).", "doubts": ["Some of these results are doubtful; see the notes after them."], "energies_eV": {"barrier for hopping, in the easiest direction": {"r²SCAN+rVV10": 0.003, "rev-vdW-DF2": 0.003, "PBEsol": 0.003, "HSE06": 0.004}, "adsorption energy": {"r²SCAN+rVV10": -0.254, "rev-vdW-DF2": -0.268, "PBEsol": -0.177, "HSE06+D3(BJ)": -0.373}}, "agreement_between_methods": ["The barrier for hopping spans 0.001 eV among these 4 methods.", "The adsorption energy spans 0.196 eV among these 4 methods, or 73% of their mean size.", "They agree on the sign of each energy that more than one of them gives."], "rates_per_second": {"about": "At 25, 100, 250 and 400 °C, for crossing one copy of that saddle from the site that its barrier counts from, by transition-state theory with no tunnelling or recrossing. The prefactors haven't been checked against measurements, and an error of 0.1 eV in a barrier changes a rate 49-fold at 25 °C and 5.6-fold at 400 °C.", "hopping, in the easiest direction": {"prefactor": "6.2e12, 7.8e12, 1.1e13, 1.4e13 (assumed to be kT/h, so these rates may be tenfold off or more)", "note": "The barrier is under 3 kT from 25 °C in r²SCAN+rVV10, rev-vdW-DF2, PBEsol and HSE06. The motion is then no longer by separate hops, and the rate is only a scale.", "r²SCAN+rVV10": "5.5e12, 7.1e12, 1.0e13, 1.3e13", "rev-vdW-DF2": "5.5e12, 7.1e12, 1.0e13, 1.3e13", "PBEsol": "5.5e12, 7.1e12, 1.0e13, 1.3e13", "HSE06": "5.3e12, 6.9e12, 1.0e13, 1.3e13", "fastest_over_slowest": "1, 1, 1, 1"}}, "routes_in_r²SCAN+rVV10": {"barrier for hopping, in the easiest direction": "Routes of this height span the whole plane. On the corrected potential one of them has 3 moves, of 0.8, 0.9 and 0.9 Å, and advances by (1.3, 2.2) Å."}, "sites_and_saddles_in_r²SCAN+rVV10": {"lowest site": {"place": "0.4 Å from the site above N", "nearest_neighbours_A": "1 N at 3.01, 1 B at 3.19, 1 B at 3.37, 1 B at 3.46", "height_over_the_clean_slab's_outermost_atom_A": 2.98, "most_displaced_atom_of_the_slab": "N, by 0.01 Å", "adatom's_Bader_charge_e": 0.07, "adatom's_Hirshfeld_moment_muB": 5.69, "cell's_moment_muB": 6.0, "highest_filled_and_lowest_empty_level_at_the_sampled_k_points_from_the_vacuum_eV": {"r²SCAN+rVV10": [-4.43, -1.53], "HSE06+D3(BJ)": [-4.52, -1.77]}, "atoms_around_the_adatom_A": "Mo 0.00 0.00 0.00; N -0.11 -0.34 -2.98; B -0.11 1.13 -2.98; B 1.16 -1.07 -2.98; B -1.39 -1.07 -2.98; N 1.16 1.86 -2.98; N -1.38 1.86 -2.98; N 2.42 -0.34 -2.98; B 2.42 1.13 -2.98; N -2.65 -0.34 -2.98; N 1.16 -2.54 -2.98; B -2.65 1.13 -2.98; N -1.38 -2.54 -2.98"}, "saddle of the hop": {"energy_over_the_lowest_site_eV": 0.003, "place": "0.3 Å from a bond's middle", "nearest_neighbours_A": "1 B at 3.00, 1 N at 3.14", "height_over_the_clean_slab's_outermost_atom_A": 2.96, "most_displaced_atom_of_the_slab": "N, by 0.01 Å", "adatom's_Bader_charge_e": 0.07, "adatom's_Hirshfeld_moment_muB": 5.68, "cell's_moment_muB": 6.0, "highest_filled_and_lowest_empty_level_at_the_sampled_k_points_from_the_vacuum_eV": {"r²SCAN+rVV10": [-4.52, -1.52], "HSE06+D3(BJ)": [-4.54, -1.74]}, "adatom's_rough_share_of_the_motion_along_the_path": 0.97, "atoms_around_the_adatom_A": "Mo 0.00 0.00 0.00; B -0.12 0.46 -2.96; N -0.12 -1.01 -2.97; N 1.15 1.19 -2.97; N -1.39 1.19 -2.97; B 1.15 -1.74 -2.97; B -1.40 -1.74 -2.97; B 2.42 0.46 -2.96; N 2.41 -1.01 -2.96; B -2.66 0.46 -2.96; N -2.66 -1.01 -2.96; B 1.15 2.66 -2.96"}, "other site 1": {"energy_over_the_lowest_site_eV": 0.007, "place": "0.3 Å from a hexagon's centre", "nearest_neighbours_A": "1 B at 3.23, 1 N at 3.26, 1 N at 3.35, 1 B at 3.39, 1 B at 3.48, 1 N at 3.50", "height_over_the_clean_slab's_outermost_atom_A": 3.0, "most_displaced_atom_of_the_slab": "N, by 0.02 Å", "adatom's_Bader_charge_e": 0.07, "adatom's_Hirshfeld_moment_muB": 5.7, "cell's_moment_muB": 6.0, "highest_filled_and_lowest_empty_level_at_the_sampled_k_points_from_the_vacuum_eV": {"r²SCAN+rVV10": [-4.56, -1.51]}, "atoms_around_the_adatom_A": "Mo 0.00 0.00 0.00; B 1.06 0.48 -3.01; N -0.21 1.21 -3.02; N 1.06 -0.99 -3.02; B -1.48 0.48 -3.01; B -0.21 -1.72 -3.01; N -1.48 -0.99 -3.02; N 2.33 1.21 -3.01; B -0.21 2.68 -3.01; B 2.33 -1.72 -3.00"}}, "in_the_other_searches": {"rev-vdW-DF2": {"lowest site": {"place": "the site above B", "nearest_neighbours_A": "1 B at 2.93, 3 N at 3.30", "size_of_the_adatom's_moment_muB": 5.64}, "saddle of the easiest hop": {"place": "0.4 Å from a bond's middle", "nearest_neighbours_A": "1 N at 2.98, 1 B at 3.11, 1 B at 3.34, 1 B at 3.49", "size_of_the_adatom's_moment_muB": 5.64}}, "PBEsol": {"lowest site": {"place": "the site above N", "nearest_neighbours_A": "1 N at 2.68, 1 B at 3.02, 1 B at 3.05, 1 B at 3.08", "size_of_the_adatom's_moment_muB": 5.52}, "saddle of the easiest hop": {"place": "0.3 Å from the site above B", "nearest_neighbours_A": "1 B at 2.70, 1 N at 2.94", "size_of_the_adatom's_moment_muB": 5.52}}}, "clean_surface": {"band_edges_on_a_Γ_centred_3x3_mesh_from_the_vacuum_eV": {"r²SCAN+rVV10": [-6.1, -0.86], "HSE06+D3(BJ)": [-6.63, -0.92]}, "the_same_at_the_k_points_of_the_adatom's_runs,_which_can_miss_the_edges": {"r²SCAN+rVV10": [-6.28, -0.86], "HSE06+D3(BJ)": [-6.82, -0.92]}}, "free_atom": {"moment_muB": {"r²SCAN+rVV10": 6.0, "rev-vdW-DF2": 6.0, "PBEsol": 6.0, "HSE06+D3(BJ)": 6.0}}, "notes_on_the_results": {"doubts": ["A barrier this small isn't resolved, and says only that the surface is flat to within about 0.01 eV.", "For the lowest site, the program warned in PBEsol of unstable start."]}, "run_times": ["r²SCAN+rVV10 scan of a sheet's lattice constant in the DFT code (2 atoms): 7 s on 8 vCPUs (AMD EPYC).", "r²SCAN+rVV10 relaxation of a clean slab (50 atoms): 41 s on 16 vCPUs (AMD EPYC).", "search for sites and paths on the learned potential PET-MAD-S v1.6.0 (51 atoms): 65 s on 8 vCPUs (AMD EPYC).", "r²SCAN+rVV10 single points that steer the search in the DFT code, 6 runs (51 atoms): 63 to 222 s each on 16 vCPUs (AMD EPYC 9755, Intel Xeon 6975P-C).", "search for sites and paths on the learned potential PET-OMat-S v1.0.0, corrected to the DFT points so far, 13 runs (51 atoms): 65 to 178 s each on 8 vCPUs (AMD EPYC, Intel Xeon).", "r²SCAN+rVV10 points that settle a minimum, and its search for lower states, in the DFT code, 5 runs (51 atoms): 124 to 330 s each on 16 vCPUs (AMD EPYC, Intel Xeon).", "r²SCAN+rVV10 points that settle a saddle, and its search for lower states, in the DFT code, 2 runs (51 atoms): 143 to 211 s each on 16 vCPUs (AMD EPYC, Intel Xeon).", "r²SCAN+rVV10 single point of a clean slab, with the search for lower states, in the DFT code (50 atoms): 85 s on 16 vCPUs (Intel Xeon).", "r²SCAN+rVV10 states of a free atom in the DFT code (1 atoms): 32 s on 8 vCPUs (AMD EPYC).", "r²SCAN+rVV10 single point of a clean slab, for its band edges, in the DFT code (50 atoms): 13 s on one H100.", "r²SCAN+rVV10 single points for the adatom's vibrations in the DFT code, 2 runs (51 atoms): 169 s each on 16 vCPUs (AMD EPYC 9755).", "rev-vdW-DF2 scan of a sheet's lattice constant in the DFT code (2 atoms): 8 s on 8 vCPUs (AMD EPYC).", "rev-vdW-DF2 relaxation of a clean slab, 2 runs (50 atoms): 16 to 57 s each on 16 vCPUs (AMD EPYC 9755, Intel Xeon 6975P-C).", "rev-vdW-DF2 single point of a clean slab, with the search for lower states, in the DFT code (50 atoms): 41 s on 16 vCPUs (Intel Xeon).", "rev-vdW-DF2 states of a free atom in the DFT code (1 atoms): 24 s on 8 vCPUs (AMD EPYC).", "rev-vdW-DF2 points that settle a saddle, and its search for lower states, in the DFT code, 4 runs (51 atoms): 174 to 370 s each on 16 vCPUs (AMD EPYC, Intel Xeon).", "rev-vdW-DF2 points that settle a minimum, and its search for lower states, in the DFT code, 5 runs (51 atoms): 79 to 430 s each on 16 vCPUs (AMD EPYC, Intel Xeon).", "PBEsol scan of a sheet's lattice constant in the DFT code (2 atoms): 7 s on 8 vCPUs (AMD EPYC).", "PBEsol relaxation of a clean slab, 2 runs (50 atoms): 7 to 58 s each on 16 vCPUs (AMD EPYC 9755).", "PBEsol single point of a clean slab, with the search for lower states, in the DFT code (50 atoms): 41 s on 16 vCPUs (Intel Xeon).", "PBEsol states of a free atom in the DFT code (1 atoms): 13 s on 8 vCPUs (AMD EPYC).", "PBEsol points that settle a saddle, and its search for lower states, in the DFT code, 3 runs (51 atoms): 285 to 826 s each on 16 vCPUs (Intel Xeon).", "PBEsol points that settle a minimum, and its search for lower states, in the DFT code, 4 runs (51 atoms): 112 to 230 s each on 16 vCPUs (AMD EPYC, Intel Xeon).", "HSE06+D3(BJ) single point of a clean slab, with the search for lower states, in the DFT code (50 atoms): 25 s on one H100.", "HSE06+D3(BJ) states of a free atom in the DFT code (1 atoms): 25 s on 8 vCPUs (AMD EPYC).", "HSE06+D3(BJ) single point of a clean slab, for its band edges, in the DFT code (50 atoms): 9 s on one H100.", "HSE06+D3(BJ) single points, with the search for lower states, in the DFT code (51 atoms): 666 s on 32 vCPUs (Intel Xeon)."]}